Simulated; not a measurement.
{"defect": "a vacancy of O", "place": "1.3 Å from the electrode's outer plane at interface 1", "stack": "amorphous Al₂O₃ between W(110) electrodes with 6.2 more O per nm²", "series": ["A vacancy of O, in a stack of amorphous Al₂O₃ between W(110) electrodes with 6.2 more O per nm², by its depth", "A vacancy of O at the interface, for amorphous Al₂O₃ between electrodes, by the electrode"], "model": "The clean cell has 259 atoms and an area of 114 Å², with sides of 10.4 and 11.0 Å. It repeats the electrode and the oxide with no vacuum, so it's a shorted capacitor with two interfaces, whose outer planes of metal are 19.1 Å apart. The electrode is 5 atomic planes of bcc W(110). It has r²SCAN's lattice. The oxide has 7 O atoms beyond its formula for each interface. So thin a glass lies partly in layers along the electrodes. The learned potential PET-MAD melted the oxide and cooled it over 19 ps to its bulk's density, with springs that kept the electrode whole and the layers from mixing. r²SCAN took the lowest of 3 such stacks, tried 14 local disturbances on it (none of the last round lowered it by over 0.06 eV), and relaxed its atoms and period. It is one model, and a real interface has many structures. A barrier comes from a straight line through the oxide's inner potentials, extended towards the metal, though in a glass they can bend. ", "method": "Plane-wave PAW DFT, with waves that fade out about a cutoff of 510 eV and end at 561, a shifted 2×2×1 k-mesh and 0.2 eV of Gaussian smearing, extrapolated to none. The meta-GGA r²SCAN relaxed all the atoms. The screened hybrid HSE06, the meta-GGA LAK and the GGA PBEsol are single points on its structures. Each functional's last run had a search for lower electronic states, and a free spin unless a note says otherwise. A hybrid gives the oxide the widest gap of these, and is the least suited to the metal. The learned potential PET-MAD relaxed 22 starts at this site. r²SCAN relaxed 3 of the resulting forms. Before r²SCAN's lowest form was chosen, another learned potential relaxed 64 distortions of the best so far, which gave no new form to try. The lattice is the clean stack's. Every formation energy includes r²SCAN's step to a 4×4×1 mesh, which is +0.04 eV. The oxide's band edges are its bulk's in the same functional, lined up by the potential at its inner atoms. A glass's lie in the tails of its bands. The cell is neutral, so any charge on the defect comes from the electrodes, whose Fermi level sets it. Every value is for this cell's 8.8 × 10¹³ defects per cm², with no correction to a lone defect. Inside the oxide that density favours smaller charges, lowers a positive defect's levels and raises a negative one's. No value has vibrations or temperature.", "known_errors": "Against 10 measured barriers for electrons, in stacks with stoichiometric interfaces, HSE06 was 1.34 eV off on average (42% of their size), mostly too low. That failed our check, as it did no better between like cases than predicting no change. Against 8 measured barriers for electrons, in stacks with oxidised interfaces, HSE06 was 0.80 eV off on average (25% of their size), mostly too low. That failed our check, as it did no better between like cases than predicting no change. A defect's shift of the barrier had the measured sign in 9 of 9 cases in HSE06, as a median over sites, though 7 of those medians were under 0.1 eV. No formation energy or size of a shift was checked. Where this model's barriers differ from a real gate's, a defect inside the oxide can take another charge there, and its energy differs by about its charge times that. In r²SCAN, doubling the cell's area (at one k-point) lowered the formation energies of charged defects inside the oxide by 0.07 to 0.21 eV in HfO₂ (four cases, averaging 3.5% of their mean size) and by 0.4 to 0.5 eV in SiO₂ (three, 23%). It moved two in amorphous Al₂O₃ by −0.1 and +0.7 eV, the second of which had rebuilt the small cell's glass, and two at an interface by up to 0.06 eV. A harder search, from other random starts, agreed within 0.02 eV in 22 of 23 sampled cases, and lowered one O vacancy in a glass by 1.4 eV (23%). Both used only PET-MAD. Further starts from another learned potential lowered 5 of 50 cases by over 0.1 eV, by a median of 0.4 eV (19%) and up to 4.8, and the method says whether this case had those. No search annealed, so a lower form can still be missed, above all in a glass.", "notes": ["In r²SCAN the bonding also changed over 5 Å from the defect (Al126–O228, Al108–O123 and Al165–O228), which is particular to this model, and the bands' shifts include that dipole. Atoms there moved by up to 0.9 Å, so in another cell the energy could differ by half an eV or more.", "The barrier's shift is this form's, and not the defect's in general. In r²SCAN another form, in which no atom has left its site, is 0.75 eV higher, and at this cell's density shifts it by +0.08 eV instead of +0.18.", "In HSE06 and LAK the program warned that some Bader basins are unstable, as they can be in a metal, so those atoms' charges are less sure.", "So the bands' shifts may include about that much of the stack's own rearrangement."], "conventions": "A formation energy exchanges atoms with O₂ molecules. Edges and peaks count from the Fermi level, and the near atoms' places from the defect, with z rising through the oxide from interface 1 to 2. The barrier runs from the Fermi level to the oxide's conduction edge. The bands' shift fades towards a far electrode because the two are shorted. The barrier's shift follows that of the bands back to the nearer interface, and a positive one raises the electrode's effective work function. A peak is one in the density of Kohn–Sham states on the oxide's atoms near the defect, between −5 and +2.8 eV, and isn't a charge transition level. An orbital of both spins that lay wholly on those atoms would count as two states. The energy of moving this site's O atom elsewhere is the vacancy's formation energy plus that of the O in its new place, in a separate cell with r²SCAN's structure, so the two don't interact. A negative scavenging energy means that the electrode's interior would take it. An O that is added at the interface often takes another's site and pushes that one along it or into the oxide, so its energy depends on this model's structure.", "the_site_in_the_clean_stack_in_r²SCAN": [{"atom": "O244", "bonds_angstrom": ["Al 1.79", "W 2.12", "W 2.12", "W 2.22"], "bader_charge": -1.43}], "formation_energy_eV": {"HSE06": 3.94, "LAK": 4.16, "r²SCAN": 4.29, "PBEsol": 4.14}, "scavenging_energies_eV": {"between the electrode's inner atoms": {"HSE06": 4.7, "LAK": 4.95, "r²SCAN": 4.66, "PBEsol": 4.3}}, "moving_its_O_to_the_nearer_interface_eV": {"HSE06": -0.24, "LAK": -0.14, "r²SCAN": -0.13, "PBEsol": -0.23}, "electron_barrier_of_the_clean_interface_eV": {"HSE06": 1.41, "LAK": 1.11, "r²SCAN": 1.11, "PBEsol": 0.68}, "agreement_of_the_functionals": {"formation_energy": "the same sign in all, with a spread of 0.35 eV, or 8% of its mean size", "shift_of_the_barrier": "the same sign in all, with a spread of 0.03 eV, or 16% of its mean size"}, "relaxed_structure": {"r²SCAN": {"bonds_angstrom": {"Al141": {"O121": 1.77, "O99": 1.79, "O191": 1.82, "W72": 2.75}, "W72": {"W79": 2.59, "W55": 2.61, "W76": 2.64, "W60": 2.69, "W73": 2.7, "W68": 2.73, "Al141": 2.75, "W59": 3.08, "W75": 3.08, "W56": 3.12, "W77": 3.12}, "W79": {"O246": 2.07, "W72": 2.59, "W80": 2.65, "W62": 2.71, "W59": 2.71, "W78": 2.89, "W76": 3.02, "W55": 3.11, "W64": 3.16}, "W75": {"O246": 2.05, "O251": 2.18, "W58": 2.62, "W68": 2.63, "W55": 2.65, "W71": 2.65, "W51": 3.04, "W72": 3.08, "W70": 3.12, "W62": 3.15}}, "distances_across_the_vacancy_angstrom": {"W72–W79": {"now": 2.59, "clean": 2.64}, "W79–W75": {"now": 2.78, "clean": 2.84}, "W72–W75": {"now": 3.08, "clean": 3.14}, "Al141–W72": {"now": 2.75, "clean": 3.36}, "Al141–W75": {"now": 3.5, "clean": 3.54}, "Al141–W79": {"now": 3.31, "clean": 3.74}}, "new_bonds_between_host_atoms_angstrom": {"W72–Al141": 2.75, "W79–O246": 2.07, "Al126–O228": 2.0, "O191–Al196": 1.93}, "broken_bonds_angstrom": {"W69–O220": 2.99, "W77–O86": 3.15, "Al108–O123": 3.32, "Al127–O191": 3.1, "Al165–O228": 3.13}, "largest_move_of_a_host_atom_angstrom": {"within 5 Å": 1.07, "beyond": 0.92}, "near_atoms_angstrom": {"Al141": [-0.82, 0.02, 1.16], "O246": [1.79, 0.46, -0.17], "W79": [1.02, -1.04, -1.38], "W72": [-1.47, -0.36, -1.48], "O191": [0.58, 0.89, 1.93], "W75": [0.79, 1.73, -1.43], "Al91": [2.15, 0.05, 1.56], "O121": [-1.04, -1.59, 1.86], "O251": [-0.25, 2.83, 0.13], "O99": [-1.8, 1.3, 1.94], "W68": [-1.77, 2.35, -1.32], "O210": [1.79, -1.55, 2.3], "Al196": [-0.4, 2.55, 2.1], "W76": [-1.29, -2.99, -1.32], "W55": [-0.33, 0.67, -3.59], "Al150": [0.22, -2.75, 2.51], "O208": [3.76, -0.6, 0.57], "W80": [1.26, -3.68, -1.32], "W59": [-0.09, -2.1, -3.61], "W62": [2.34, -0.05, -3.52], "W73": [-4.08, 0.35, -1.42], "W78": [3.79, -1.84, -1.28], "W71": [0.6, 4.37, -1.27], "W60": [-2.75, -1.42, -3.6], "W77": [-3.94, -2.28, -1.4], "W56": [-3.01, 1.33, -3.6], "W58": [2.09, 2.69, -3.5], "W51": [-0.62, 3.39, -3.56], "W70": [3.27, 3.63, -1.29], "W64": [2.56, -2.79, -3.52]}}}, "other_minima_without_the_electronic_search": {"r²SCAN": [{"eV_higher": 0.75}]}, "electrons": {"HSE06": {"oxide_edges_nearest_the_defect_in_the_clean_stack_eV": {"valence": -4.03, "conduction": 1.41}, "those_edges_as_the_layer_of_defects_shifts_them_eV": {"valence": -3.97, "conduction": 1.47}, "peaks_that_it_adds_in_that_gap": "none found", "bader_electrons_gained_by_the_electrode": 1.2, "bader_charges": {"Al141": 2.3, "W72": -0.48, "W79": 0.3, "W75": 0.59}, "their_changes_from_the_clean_stack": {"Al141": -0.26, "W72": -0.79, "W79": 0.03, "W75": -0.26}, "spin_on_the_near_atoms_muB": 0.0, "shift_of_the_oxide's_bands_eV_by_distance_from_that_interface": {"4 Å": 0.06, "10 Å": 0.11, "13 Å": 0.1, "15 Å": 0.04}}, "LAK": {"oxide_edges_nearest_the_defect_in_the_clean_stack_eV": {"valence": -3.38, "conduction": 1.11}, "those_edges_as_the_layer_of_defects_shifts_them_eV": {"valence": -3.31, "conduction": 1.17}, "peaks_that_it_adds_in_that_gap": "none found", "bader_electrons_gained_by_the_electrode": 1.24, "bader_charges": {"Al141": 2.33, "W72": -0.51, "W79": 0.29, "W75": 0.6}, "their_changes_from_the_clean_stack": {"Al141": -0.25, "W72": -0.81, "W79": 0.02, "W75": -0.25}, "spin_on_the_near_atoms_muB": 0.0, "shift_of_the_oxide's_bands_eV_by_distance_from_that_interface": {"4 Å": 0.07, "10 Å": 0.13, "13 Å": 0.1, "15 Å": 0.04}}, "r²SCAN": {"oxide_edges_nearest_the_defect_in_the_clean_stack_eV": {"valence": -3.26, "conduction": 1.11}, "those_edges_as_the_layer_of_defects_shifts_them_eV": {"valence": -3.21, "conduction": 1.17}, "peaks_that_it_adds_in_that_gap": "none found", "bader_electrons_gained_by_the_electrode": 1.19, "bader_charges": {"Al141": 2.31, "W72": -0.49, "W79": 0.28, "W75": 0.58}, "their_changes_from_the_clean_stack": {"Al141": -0.27, "W72": -0.78, "W79": 0.03, "W75": -0.26}, "spin_on_the_near_atoms_muB": 0.0, "shift_of_the_oxide's_bands_eV_by_distance_from_that_interface": {"4 Å": 0.05, "7 Å": 0.16, "10 Å": 0.1, "13 Å": 0.09, "15 Å": 0.04}}, "PBEsol": {"oxide_edges_nearest_the_defect_in_the_clean_stack_eV": {"valence": -2.94, "conduction": 0.68}, "those_edges_as_the_layer_of_defects_shifts_them_eV": {"valence": -2.88, "conduction": 0.73}, "peaks_that_it_adds_in_that_gap": "none found", "bader_electrons_gained_by_the_electrode": 1.08, "bader_charges": {"Al141": 2.19, "W72": -0.43, "W79": 0.28, "W75": 0.56}, "their_changes_from_the_clean_stack": {"Al141": -0.33, "W72": -0.7, "W79": 0.03, "W75": -0.26}, "spin_on_the_near_atoms_muB": 0.0, "shift_of_the_oxide's_bands_eV_by_distance_from_that_interface": {"4 Å": 0.06, "7 Å": 0.16, "10 Å": 0.1, "13 Å": 0.09, "15 Å": 0.03}}}, "run_times": ["search of the defect's forms with the learned potential PET-MAD, 3 runs (258 to 260 atoms): 245 to 707 s each on 16 vCPUs (AMD EPYC, Intel Xeon).", "relaxation with r²SCAN, 18 runs (258 to 260 atoms): 66 to 558 s each on 16 vCPUs (AMD EPYC, Intel Xeon).", "single point with r²SCAN, 8 runs (258 to 260 atoms): 133 to 818 s each on 32 vCPUs (AMD EPYC, Intel Xeon).", "relaxations with a learned potential, and not DFT, 3 runs (258 to 260 atoms): 9 to 15 s each on one shared H100.", "single point with HSE06, 4 runs (258 to 260 atoms): 115 to 151 s each on one H200.", "single point with LAK, 4 runs (258 to 260 atoms): 511 to 1,262 s each on 32 vCPUs (AMD EPYC, Intel Xeon).", "single point with PBEsol, 4 runs (258 to 260 atoms): 203 to 425 s each on 32 vCPUs (AMD EPYC, Intel Xeon).", "survey of an interstitial's places with the learned potential PET-MAD, 2 runs (260 atoms): 129 to 174 s each on 16 vCPUs (AMD EPYC)."]}